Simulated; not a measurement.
{"formula": "NaC3H2O3N3·H2O", "space_group": "P-1", "property": "lattice thermal conductivity", "of": {"temperature_K": 300}, "method": {"name": "the phonons' Boltzmann equation with three-phonon, four-phonon and isotope scattering, and wave-like tunnelling between branches, on forces from r²SCAN+rVV10", "program": "The DFT code, phono3py 4.13 and FourPhonon 1.3, with our own scripts for the force constants", "known_error": "Our test against measurement left out runs that failed such a check."}, "notes": ["An element's sites are numbered in the order in which the structure lists them.", "Wavevectors q are in the reciprocal axes of the conventional cell.", "The remaining notes are on the crystal's structure and ground state.", "The gap in r²SCAN+rVV10 is typically 20 to 30% too narrow, by our tests."], "caution": "Some of these results are doubtful; see the notes after them.", "values": {"conductivity_W_per_m_K": null}, "structure": {"cell": {"a": 3.474, "b": 9.087, "c": 9.129, "alpha": 91.43, "beta": 100.48, "gamma": 91.43}, "sites": [["Na", "2i", 0.1708, 0.3786, 0.3697], ["C", "2i", 0.1945, 0.9934, 0.3028], ["C", "2i", 0.2491, 0.7309, 0.3431], ["C", "2i", 0.3859, 0.8227, 0.1233], ["O", "2i", 0.1244, 0.1184, 0.346], ["O", "2i", 0.2297, 0.6328, 0.4349], ["O", "2i", 0.3999, 0.5825, 0.7946], ["O", "2i", 0.492, 0.8097, 0.0009], ["N", "2i", 0.1613, 0.8726, 0.3852], ["N", "2i", 0.3094, 0.9644, 0.1712], ["N", "2i", 0.3528, 0.7078, 0.2104], ["H", "2i", 0.0749, 0.8839, 0.4869], ["H", "2i", 0.3633, 0.0515, 0.1059], ["H", "2i", 0.4831, 0.4821, 0.8189], ["H", "2i", 0.451, 0.6443, 0.8854]], "relaxed_in": "r²SCAN+rVV10", "starting_structure": "a measured one from the Crystallography Open Database"}, "ground_state": {"method": "r²SCAN+rVV10", "program": "dft", "energy_above_hull_meV_per_atom": 5, "magnetic_order": "none"}, "notes_on_the_results": {"notes": ["The conductivity isn't settled, since much of the heat would pass by tunnelling between modes, which this method overestimates in a crystal of weakly bound layers, chains or molecules.", "The solution itself came to 1.81 W/(m K), as a mean over directions. That and the figures below may be far off, and count as no values. The force constants were fitted to the forces in 142 randomly displaced supercells, with Born charges found by perturbation theory with r²SCAN.", "By direction, the solution came to 1.62 W/(m K) along a, 2.05 along b and 1.99 along c, and its principal values are 1.06, 1.86 and 2.52. The lowest lies 30° from the normal to b and c. The lowest isn't settled, since much of it is tunnelling between modes, which this method overestimates across weakly bound layers or chains.", "The heat capacity is 2.06 MJ/(m³ K). In displacements as large as classical thermal motion's, the cubic forces are 13% of the harmonic ones. The strongest bonds set that figure, which says little of a loosely held atom. Over all the modes, most of which carry little heat, the phonons' widths are on average 6.7% of their frequencies, and would be 2.4% without four-phonon scattering. Four-phonon collisions make 27% of the scattering of those that carry the heat.", "Half of the heat is carried by phonons below 54 cm⁻¹, and nine tenths below 124, in a spectrum that reaches 3588 and whose widest gap runs from 1784 to 3070. Half is carried by free paths of over 9.2 nm, in modes that hold 1.0% of the heat capacity. Half is carried by phonons that are faster than 2.7 km/s, and half by those that live longer than 3.3 ps. These medians follow whichever modes still carry the heat, so more scattering can raise them.", "By frequency, in steps of 20 cm⁻¹ from zero, the shares of the heat are 10, 24, 23, 17, 9, 6, 4 and 2%, with 5% above 160. By branch, counted from the lowest at each wavevector, the first 6 carry 26, 30, 18, 6, 3 and 3%, and the other 84 together 15%.", "These are the 8 modes with the largest shares of the heat on this mesh of 275 wavevectors, each with its number of equivalent wavevectors, its frequency, speed and lifetime, and their joint share: branch 1 at q = (1/11, 0, 0), ×2, 18 cm⁻¹, 4.0 km/s, 19 ps, 5.2%; branch 2 at q = (0, 0, 1/5), ×2, 26 cm⁻¹, 3.9 km/s, 17 ps, 3.6%; branch 3 at q = (0, 0, 1/5), ×2, 42 cm⁻¹, 5.3 km/s, 6.8 ps, 2.7%; branch 2 at q = (1/11, 0, −1/5), ×2, 37 cm⁻¹, 4.1 km/s, 9.9 ps, 2.5%; branch 2 at q = (1/11, 0, 0), ×2, 19 cm⁻¹, 3.1 km/s, 14 ps, 2.4%; branch 2 at q = (0, 1/5, 0), ×2, 26 cm⁻¹, 3.3 km/s, 16 ps, 2.4%; branch 3 at q = (0, 1/5, 0), ×2, 54 cm⁻¹, 7.0 km/s, 3.4 ps, 2.2%; branch 3 at q = (1/11, 0, 0), ×2, 34 cm⁻¹, 3.7 km/s, 9.3 ps, 2.1%. The modes nearest Γ also stand for the longer waves that the mesh misses, so their shares, and those of the lowest frequencies, depend on the mesh. The four-phonon rates are sampled at random, so the lifetime and share of a mode that is scattered mostly that way can be far off.", "It would be 40% higher without four-phonon scattering, the same with one isotope of each element, and the same by relaxation times, which treat every collision as resisting the flow. Tunnelling between modes gives 27% of it, or 0.49 W/(m K), which is left out of the shares of the heat above. Our own correction for the longest sound waves, which phono3py's mesh samples poorly, gives 12% of the conductivity. In grains of 100 nm, whose walls scatter every phonon, it is 1.60 W/(m K), or 88% as much. That includes 0.49 W/(m K) of tunnelling, which was calculated again with the walls' scattering added to the modes' widths. Of the heat in those grains, tunnelling aside, half is carried below 60 cm⁻¹ and nine tenths below 132, and the lowest three branches carry 69%. Tunnelling isn't calculated again for the mean values without four-phonon scattering and with one isotope of each element, but is held at 0.49 W/(m K).", "By the fitted force constants, the lowest optical mode at Γ is 71 cm⁻¹, moving the atoms mostly along a, with 49% of its kinetic energy on O (23% on O3 and 10% on O1), 29% on Na and 11% on N; and the lowest mode of the waves that double the cell, at q = (0, 0, 1/2), is 27 cm⁻¹, moving the atoms mostly along a, with 38% of its kinetic energy on O (15% on O3 and 12% on O2), 22% on N, 20% on Na and 18% on C. Under 40 cm⁻¹ the fit can be off by tens of cm⁻¹, and can hide a weak instability. A mode can be low because its atoms are heavy, so these shares needn't show which atom is held most loosely.", "At 300 K its phonons are strongly damped. Heat then also shifts their frequencies, which is left out, and can change the value by a third or more. The widths and the four-phonon share may be too high, and the conductivity too low, since the crystal has stiff bonds, with phonons up to 3588 cm⁻¹, and where such bonds swing, as in a molecular ion, this method can overstate four-phonon scattering. Hydrogen's zero-point motion is large, and its effect on the force constants is left out. In our test, r²SCAN gave LiH 1.5 times its measured conductivity, and NaH 3 times a pressed pellet's.", "In its harmonic spectrum, by frozen waves, a mode at Γ or on the zone's boundary is too soft, beside the calculation's noise, to be sure of its frequency or that it's real.", "The remaining notes are on the crystal's structure and ground state.", "Its volume ends 5% smaller than in the measured structure from which it began. The calculation leaves out thermal and zero-point expansion."]}, "run_times": {"this_property": ["Drawing of randomly displaced supercells: 8 s on 4 vCPUs (AMD EPYC).", "r²SCAN+rVV10 single point, 146 runs: from 6 s (90 atoms, 2×2×2 k-mesh) to 18 s (150 atoms, 4 k-points) on 16 vCPUs (AMD EPYC), summing to 26 min.", "r²SCAN DFPT permittivity and Born charges with their ground state (30 atoms, 40 k-points, further k-points of its own for the field's response): 15 s on 16 vCPUs (AMD EPYC).", "phono3py and FourPhonon, phonon Boltzmann transport with three-phonon scattering and randomly sampled four-phonon processes, after a fit of force constants to given forces (30 atoms, 275 three-phonon q-points): 26 min on 32 vCPUs (AMD EPYC).", "Together these used 21 vCPU-hours."]}}